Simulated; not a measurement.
{"formula": "SrPd3O6", "space_group": "Cmmm", "property": "optical response and colour of a metal", "method": {"name": "r²SCAN", "program": "dft", "known_error": "In our tests on 21 metals, its reflectance near 633 nm missed the measured one by 4 percentage points in the median, but by 19 to 28 in copper, TiN and AuAl₂, and in an earlier test by 38 in VN."}, "notes": ["The spectrum is that of independent particles, without local fields or spin–orbit coupling. The free electrons' damping isn't calculated, but taken as 0.1 eV. The transitions between bands are smeared by 0.1 eV, and their lifetimes, which would smooth peaks and dips, are left out.", "A reflectance is a flat surface's at normal incidence, and the colour is that of its mirror reflection in daylight. They and ε are means over polarisations. The film is free-standing and has that mean ε, and the sunlight is AM1.5G. The sphere is far smaller than the wavelength, and a value for a range is a mean over photon energy."], "caution": "Some of these results are doubtful; see the notes after them.", "structure": {"cell": {"a": 7.314, "b": 10.38, "c": 3.192}, "sites": [["Sr", "2a", 0, 0, 0], ["Pd", "2b", 0.5, 0, 0], ["Pd", "4f", 0.25, 0.25, 0.5], ["O", "4j", 0, 0.1751, 0.5], ["O", "8p", 0.201, 0.3695, 0]], "relaxed_in": "r²SCAN", "starting_structure": "a calculated one, made by putting other elements into a structure from the Materials Project or the Crystallography Open Database and relaxing it with the learned potential PET-OMat"}, "values": {"unscreened_plasma_energy_of_free_electrons_eV": null, "polarisation_of_plasmon_and_onset": "none, as they are those of the mean ε", "lowest_plasmon_eV": null, "interband_onset_eV": 0.53, "reflectance_percent": {"450 nm": 40, "550 nm": 42, "633 nm": 41, "650 nm": 41}, "permittivity_at_633_nm": {"ε1": 10, "ε2": 11}, "interband_ε2": {"0.5 eV": 0.84, "0.75 eV": 2.0, "1 eV": 5.6, "1.25 eV": 11, "1.5 eV": 11, "2 eV": 11, "3 eV": 12, "5 eV": 5.8}, "colour_CIELAB": {"L*": 71, "a*": -3, "b*": 1, "C*": 3}, "sunlight_absorbed_by_an_opaque_piece_percent": 59, "daylight_through_a_10_nm_film_percent": 33, "width_of_hyperbolic_range_eV": 0.0, "absorption_of_a_small_sphere_in_water_um2_per_um3": {"400 to 700 nm": 15, "700 to 1350 nm": 3.3}, "mean_interband_ε2_from_800_to_2500_nm": 6.6}, "ground_state": {"method": "r²SCAN", "program": "dft", "energy_above_hull_meV_per_atom": 0, "magnetic_order": "none"}, "notes_on_the_results": {"notes": ["In this method it is a semimetal, whose few free carriers depend on how the Fermi level is smeared. Their plasma energy comes out about 0.3 eV (0.3 along a, 0.2 along b and 0.3 along c), which is too rough to count as a value, and the plasmon gets none either.", "Up to 8 eV, the mean ε₂ of the transitions between bands has local peaks of 14 at 1.4 eV and 14 at 2.5 eV. It first reaches 1 at 0.53 eV.", "At 633 nm, depending on the polarisation, it reflects 40% along a, 43% along b and 40% along c, a contrast of 3 points.", "The absorption of a small sphere of it in water has no strong, clear peak between 0.5 and 5 eV, but rises to 65 μm² per μm³ by 5 eV. The sphere's plasmon needs ε₁ near −3.5 and a small ε₂.", "From 4.24 eV to 6.17 eV, ε₁ is negative for one polarisation and positive for another, and that is the widest of several such stretches. But to count as hyperbolic it has to be larger in size than ε₂ in both, and no such range is 0.05 eV wide. Within that stretch it comes nearest at 4.78 eV, where ε is −2.8 + 6.7i along a, 1.4 + 5.0i along b and 3.3 + 7.6i along c.", "The remaining notes are on the crystal's structure and ground state.", "The ground state's bands, in r²SCAN, touch or overlap only slightly, and that functional can close a real gap."]}, "run_times": {"this_property": ["r²SCAN single point with independent-particle optics (10 atoms, 480 k-points, 60 empty bands): 18 min on 4 vCPUs (AMD EPYC)."]}}